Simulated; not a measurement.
{"formula": "Zn5Ga", "space_group": "P4/mmm", "property": "orbital make-up of the electronic states", "method": {"name": "r²SCAN, with Löwdin's projections of the states", "program": "our DFT code", "known_error": "In our tests on 61 crystals, our DFT code and VASP agreed within 0.05 eV on a centre and 1 point on a share nine times in ten, but another choice of orbitals often changes a share by 10 to 60% of itself, and typically moves a centre by 0.1 eV, or by 0.3 for an early metal's d and 0.7 for a metal's p."}, "notes": ["Our DFT code projects the states on free atoms' orbitals, made orthogonal by Löwdin's method, and our own script averages over energy, so counts and shares are approximate.", "A shell's centre is the mean energy of the middle 80% of its filled states, over all its element's atoms, and its marks are the means around their 10% and 90% points. Its count includes its share of the bonds, so a formally empty shell has one too.", "In our tests against measurement (in arXiv:1505.05245 and arXiv:2007.11150), r²SCAN put the d states of Zn and Cd 1.6 to 3.2 eV too high.", "Energies are from the Fermi level, and states are counted down to −17 eV. A shell may have gaps between its marks, so its centre is a mean and needn't be a level. Weight in a distant band can pull a mark far out, and the centre too.", "Densities of states are of both spins, and are converged to about 5%, except beside narrow peaks and in dips. Those at the Fermi level are averaged over about 0.1 eV, so beside a steep edge they take in its tail."], "caution": "Some of these results are doubtful; see the notes after them.", "structure": {"cell": {"a": 2.762, "c": 11.675}, "sites": [["Zn", "1a", 0, 0, 0], ["Zn", "2g", 0, 0, 0.3202], ["Zn", "2h", 0.5, 0.5, 0.1596], ["Ga", "1d", 0.5, 0.5, 0.5]], "relaxed_in": "r²SCAN", "starting_structure": "a calculated one from the Alexandria database"}, "values": {"filled_shells": {"Zn 3d": {"electrons_per_atom": 10.0, "centre_eV": -7.89, "lower_mark_eV": -8.6, "upper_mark_eV": -7.3}, "Ga 4s": {"electrons_per_atom": 1.4, "centre_eV": -6.12, "lower_mark_eV": -10.4, "upper_mark_eV": -1.3}, "Ga 4p": {"electrons_per_atom": 2.6, "centre_eV": -4.4, "lower_mark_eV": -9.1, "upper_mark_eV": -1.0}}, "states_at_the_fermi_level_per_eV_per_atom": 0.25, "mean_states_per_eV_per_atom_in_ranges_from_the_fermi_level": {"−1.5 to 0 eV": 0.29, "−0.3 to 0 eV": 0.28, "0 to 0.3 eV": 0.25, "0 to 1.5 eV": 0.27}, "shares_at_the_fermi_level_percent": {"Ga 4p": 16, "Ga 4s": 7, "Zn 3d": 2, "the rest": 75}, "states_at_the_fermi_level_per_eV_per_atom_of_its_element": {"Zn 3d": 0.007, "Ga 4s": 0.1, "Ga 4p": 0.24}}, "ground_state": {"method": "r²SCAN", "program": "our DFT code", "energy_above_hull_meV_per_atom": 51, "magnetic_order": "none"}, "notes_on_the_results": {"notes": ["Within 1.5 eV of the Fermi level the density of states, per eV and atom and averaged over about 0.1 eV, is highest (0.31) at −0.75 eV. Within 1.5 eV of the Fermi level it is lowest (0.25) at +0.20 eV.", "The rest of the states lies in shells that aren't named, such as most elements' outer s, or in no orbital, as between the atoms. At the Fermi level it is so large that the named shells are a poor description. Most metals' empty p shells aren't projected on, so their neighbours' counts and shares take in part of that weight."]}, "run_times": {"this_property": ["Our DFT code, r²SCAN single point with density of states (6 atoms, 507 k-points, 3,456-point k-mesh for the density of states): 29 s on 4 vCPUs (AMD EPYC)."]}}